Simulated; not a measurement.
{"formula": "La2ZrO5", "space_group": "Pnma", "property": "Seebeck coefficient against doping and temperature", "of": {"carriers": "electrons"}, "method": {"name": "Boltzmann equation at a constant relaxation time, on HSE06's bands with spin–orbit coupling, as our own script fitted them to its levels and r²SCAN's", "program": "The DFT code and BoltzTraP2 26.3.1", "known_error": "In our only tests with gaps over 1 eV in r²SCAN, on three oxides and TiCoSb, whose gaps reach 2.2 eV, it fell short of all 14 measured coefficients, typically by a third. Our checks add no k-points between the lines that a note describes, so a value can occasionally be off by several times what they show, above all where many bands cross near an edge, as in a supercell."}, "notes": ["Each mass is that of one parabolic band with as many electrons and the same conductivity or Seebeck coefficient.", "While one sign of carrier conducts, the coefficient depends on how the relaxation time changes with energy, and not on its length. The second set of values has scattering in proportion to the density of states, which in doped crystals missed measurements by more, nearly always falling short, and sometimes had the wrong sign.", "The highest power factor is sought among the dopings of 10¹⁷ to 10²¹ per cm³ that give the coefficient the carriers' own sign, and leave the Fermi level within 0.5 eV of the gap.", "Doping only moves the Fermi level in the static crystal's bands, which is crude at 10²¹ per cm³. Phonon drag and polarons are left out, and whether the crystal can be so doped or so heated isn't calculated.", "The remaining notes are on the crystal's structure and ground state.", "The gap in r²SCAN is typically 20 to 30% too narrow, by our tests."], "caution": "Some of these results are doubtful; see the notes after them.", "values": {"net_doping_per_cm3": [1e+18, 1e+19, 1e+20, 1e+21], "seebeck_coefficient_microvolt_per_K": {"300 K": [-639, -442, -253, -84], "600 K": [-720, -522, -325, -134], "900 K": [-753, -554, -356, -158]}, "seebeck_coefficient_with_scattering_by_density_of_states_microvolt_per_K": {"300 K": [-514, -319, -151, -63], "600 K": [-657, -460, -270, -117], "900 K": [-722, -524, -329, -151]}, "seebeck_coefficient_by_axis_microvolt_per_K": {"a": {"300 K": [-654, -457, -266, -93], "600 K": [-734, -535, -338, -146], "900 K": [-765, -567, -368, -169]}, "b": {"300 K": [-623, -426, -239, -64], "600 K": [-692, -493, -295, -95], "900 K": [-716, -518, -319, -114]}, "c": {"300 K": [-560, -364, -184, -95], "600 K": [-693, -495, -303, -141], "900 K": [-748, -550, -354, null]}}, "conductivity_over_relaxation_time_1e18_per_ohm_m_s": {"300 K": [0.017, 0.17, 1.7, 14], "600 K": [0.015, 0.15, 1.4, 13], "900 K": [0.013, 0.13, 1.3, 12]}, "conductivity_over_relaxation_time_by_axis_1e18_per_ohm_m_s": {"a": {"300 K": [0.032, 0.32, 3.1, 29], "600 K": [0.03, 0.3, 2.9, 28], "900 K": [0.028, 0.28, 2.8, 27]}, "b": {"300 K": [0.018, 0.18, 1.7, 12], "600 K": [0.013, 0.13, 1.2, 9.5], "900 K": [0.0095, 0.095, 0.93, 7.5]}, "c": {"300 K": [0.0026, 0.026, 0.2, 1.0], "600 K": [0.0014, 0.014, 0.13, 1.1], "900 K": [0.0012, 0.012, 0.12, null]}}, "fermi_level_above_the_conduction_band_bottom_eV": {"300 K": [-0.12, -0.06, 0.01, 0.11], "600 K": [-0.3, -0.18, -0.06, 0.09], "900 K": [-0.51, -0.33, -0.15, 0.07]}, "conductivity_mass_in_electron_masses": {"300 K": [1.6, 1.6, 1.7, 2.0], "600 K": [1.9, 1.9, 2.0, 2.2], "900 K": [2.2, 2.2, 2.2, 2.4]}, "seebeck_mass_in_electron_masses": {"300 K": [3.1, 3.1, 3.2, 3.0], "600 K": [2.9, 2.9, 2.9, 2.6], "900 K": [2.5, 2.5, 2.5, 2.2]}, "highest_power_factor_over_relaxation_time_1e10_W_per_m_K2_s": {"300 K": 14, "600 K": 25, "900 K": 30}, "doping_at_that_power_factor_per_cm3": {"300 K": 3e+20, "600 K": 6e+20, "900 K": 7e+20}, "seebeck_coefficient_at_that_power_factor_microvolt_per_K": {"300 K": -160, "600 K": -174, "900 K": -184}, "gap_of_these_bands_eV": 5.2}, "structure": {"cell": {"a": 7.765, "b": 3.907, "c": 16.525}, "sites": [["La", "4c", 0.1159, 0.25, 0.0832], ["La", "4c", 0.1322, 0.25, 0.7433], ["Zr", "4c", 0.1236, 0.25, 0.4289], ["O", "4c", 0.2882, 0.25, 0.3323], ["O", "4c", 0.3516, 0.25, 0.4986], ["O", "4c", 0.3922, 0.25, 0.6738], ["O", "4c", 0.4059, 0.25, 0.9671], ["O", "4c", 0.413, 0.25, 0.1518]], "relaxed_in": "r²SCAN", "starting_structure": "a calculated one from the Alexandria database"}, "ground_state": {"method": "r²SCAN", "program": "dft", "energy_above_hull_meV_per_atom": 20, "magnetic_order": "none"}, "notes_on_the_results": {"notes": ["The bands are r²SCAN's, corrected by a fit to HSE06's own levels at 36 k-points. Near the edges the fit misses a point that is left out of it by about 4 meV, on average.", "The bands have a gap of 5.20 eV, against a gap of 4.24 eV in r²SCAN with spin–orbit coupling. HSE06 places f bands only roughly, so these results would be unreliable if the narrow f bands of La lay near a band edge, which this calculation doesn't tell.", "The sums count the calculated bands' states within 1.2 eV of the band edges, with BoltzTraP2's limit on the Fermi function's argument (fd._FD_XMAX) set to 60. For the second set, our script finds the mean squared velocity at each energy in bins of 0.005 meV, on up to eight randomly shifted k-meshes.", "BoltzTraP2 interpolated the bands from 315 k-points that symmetry leaves distinct, and misses further points near the edges by about 1 meV. The crystal's lattice planes lie up to 16.5 Å apart, so each k-point near a band edge was put on a line of 16 across the zone, at right angles to those planes. As a check, the sums were repeated with lines of half as many, and with a Fourier series that is smoother from one line to the next, each time with other random shifts. That changes the given tables of Seebeck coefficients and conductivities by 4% or less, with a coefficient's size taken as at least 86 μV/K and at most 500. Any that it changes by over 5%, or doesn't give, is null, as is an axis's coefficient wherever its conductivity is. So is any mass or power factor that rests on one, or itself changes by over 10%, or whose best doping isn't settled.", "The values without an axis are for grains of all orientations side by side. It can conduct under 5% as well along c as it does at best, so the coefficient there is of little use."]}, "run_times": {"this_property": ["r²SCAN+SOC single point with band energies, 5 runs (32 atoms, 16 k-points): from 18 s (bands at 6 k-points) to 3.9 min (bands at 46 k-points) on 16 vCPUs, summing to 8.6 min.", "Gaussian-process model of a hybrid's correction to the bands, 3 runs: 2 to 3 s each on 4 vCPUs (AMD EPYC), summing to 7 s.", "HSE06+SOC single point with band energies, 5 runs (32 atoms, 15 k-points, bands at 6 k-points, light settings): 14 to 23 min each on 8 vCPUs (Intel Xeon), summing to 90 min.", "r²SCAN+SOC single point with band energies, 5 runs (32 atoms, 16 k-points, bands at 48 k-points): 95 s to 3.3 min each on 16 vCPUs (Intel Xeon), summing to 12 min.", "BoltzTraP2, band interpolation and Boltzmann transport, 3 runs (32 atoms, 34 bands): from 23 s (174 irreducible k-points) to 40 s (315 irreducible k-points) on 4 vCPUs (AMD EPYC), summing to 93 s.", "Together these used 18 vCPU-hours."]}}